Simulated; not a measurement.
{"material": "rock-salt MgO with 1 Ge for Mg and 1 Mg vacancy in 16 formula units, in the lowest arrangement found, stress-free", "wanted": "its permittivity, soft modes and gap, as a capacitor's dielectric", "series": ["rock-salt MgO with 1 M for Mg and 1 Mg vacancy in 16 formula units, in the lowest arrangement found, stress-free: M changes", "rock-salt MgO with n times 1 Ge for Mg and 1 Mg vacancy, in the lowest arrangement found, stress-free: the share changes"], "method": "Plane-wave PAW DFT in VASP 6.6.1 (a patched build, r10), at 0 K and without spin, in a neutral periodic cell, Mg₁₄GeO₁₆. It has a cutoff of 600 eV, mostly the GW potentials, a correction for Pulay stress, and 16 k-points, moved a quarter of a step off Γ. The learned potential PET-MAD relaxed all 2 distinct arrangements of the added and missing atoms. It then searched for distortions from 35 shaken starts, and PBEsol relaxed its lowest minimum. Each functional relaxed the atoms and the lattice itself, and went on downhill wherever a vibration at Γ was unstable, alone or with a strain, whose stiffness was taken from the learned potential. So only distortions with this cell's period were tried. Force constants are by central differences: along all 90 directions in PBEsol, and along the soft and polar ones (12 in r²SCAN+rVV10 and 12 in the LDA) in the others, with PBEsol's between the rest. Optical permittivities and Born charges are by perturbation theory, which VASP doesn't have for meta-GGAs. So each permittivity that is labelled r²SCAN+rVV10 has that functional's structure and forces, but PBEsol's optical part and Born charges on that structure. For fields of 1 MV/cm, the atoms are relaxed at fixed strain under the field's forces on their zero-field Born charges, with the symmetry that the field leaves. Gaps are on a finer mesh through Γ. A hybrid's is for the r²SCAN+rVV10 structure, as PBEsol's gap there plus the hybrid's change from it on a coarse mesh. The dielectric-dependent hybrid is PBE0 with its share of exact exchange set to 1 over PBEsol's mean optical permittivity there. In r²SCAN+rVV10 the force on an atom of Ge has a numerical ripple as it crosses the real-space grid. That was measured by sliding the whole crystal rigidly, at one k-point, and taken off the force constants, though some of it remains in the structure and in the values in a field. ", "definitions": "Permittivities are relative and at fixed strain, for one domain with classical ions at 0 K, and have no part from moving walls, hopping defects or carriers. a, b and c are the conventional axes of the ideal rock-salt structure, as this cell deforms them. Where it shears them, values along a, b and c are along the three perpendicular directions that lie nearest to them. A mean is a third of the trace. A numerical range is for every force constant being 0.1 eV/Å² stiffer or softer, and a permittivity is given as over a value where a direction that carries a dipole is too flat to resolve. The permittivity between two fields is the change in electric displacement over the change in field, each applied to the relaxed cell. An axis's soft mode is the lowest transverse vibration that gives at least a tenth of the ions' permittivity along it, or else the one that gives most. Where several give about a tenth, a slight change in the forces can change which that is. A negative frequency is an imaginary one. A polar distortion is one that allows a polarisation which the ions on their ideal sites wouldn't, and may be only a dopant's off-centring. Shifts are from the nearest ideal sites, less the anions' mean shift. Their polarisation has no part from the electrons, and includes that of the atoms that move around a dopant or vacancy, which isn't ferroelectricity. Space groups hold within 0.012 Å, and coordinations are Hoppe's effective ones. A cell's framework is the bonds of the cations on Mg's sites, up to 1.3 times each one's mean length. The cell counts as its phase while it keeps most of the ideal framework's bonds, gains few others, and keeps roughly its shape, so it may be tilted, distorted, or rebuilt around a dopant.", "known_errors": ["Against measurements, where the first method is judged by marks that were set beforehand. In these checks alone, a cell with any polar distortion counts as having a 1/ε of 0, since none of the measured crystals is ferroelectric.", "1/ε of rock-salt oxides at room temperature, in r²SCAN+rVV10, PBEsol and the LDA: 4 values are off by a mean 20%, 32% and 29%, or with signs −18%, −32% and −27% (mark 20%). That passes.", "1/ε between undoped oxides or their axes, in r²SCAN+rVV10, PBEsol and the LDA: 20 changes are off by 23%, 24% and 26% of their mean size (mark 50%); the sign is right in 20, 20 and 20 of 20 (mark 80%). That passes. Scored again afterwards, with each polar cell's own permittivity: 20 changes are off by 24%, 26% and 26% of their mean size; the sign is right in 20, 19 and 20 of 20.", "1/ε with doping or alloying, in rutile, perovskites and MgO, where Al in rutile has only a sign, in r²SCAN+rVV10, PBEsol and the LDA: 7 changes are off by 132%, 122% and 136% of their mean size (mark 50%); the sign is right in 8, 5 and 7 of 10 (mark 80%). That misses. Scored again afterwards, with each polar cell's own permittivity: 7 changes are off by 62%, 72% and 63% of their mean size; the sign is right in 8, 6 and 7 of 10.", "The permittivity in a field has no check against measurements for such oxides.", "Undoped oxides' soft modes at room temperature, in r²SCAN+rVV10, PBEsol and the LDA: 11 values are off by a mean 17%, 27% and 15%, or with signs −14%, −27% and −9% (mark 15%). That misses.", "Undoped oxides' lattice constants at room temperature, in r²SCAN+rVV10, PBEsol and the LDA: 12 values are off by a mean 0.2%, 0.3% and 1.2%, or with signs −0.2%, −0.3% and −1.2% (mark 0.5%). That passes.", "Undoped oxides' optical permittivity, which for the first method is PBEsol's on its structure, in r²SCAN+rVV10, PBEsol and the LDA: 7 values are off by a mean 15%, 16% and 15%, or with signs 15%, 16% and 15% (mark 10%). That misses.", "Undoped oxides' gaps, mostly optical ones, in HSE06, the dielectric-dependent hybrid, r²SCAN+rVV10, PBEsol and the LDA: 18 values are off by a mean 8%, 6%, 29%, 42% and 40%, or with signs −2.6%, 3.0%, −29%, −42% and −40% (mark 10%); 11 changes are off by 38%, 20%, 38%, 48% and 43% of their mean size (mark 50%); the sign is right in 10, 11, 10, 9 and 10 of 11 (mark 80%). That passes.", "Measured films of about Mg₁₃Be₃O₁₆ have a permittivity of 18 (Lee and others), nearly twice MgO's, which this method misses: r²SCAN+rVV10 gives about 9.6, against MgO's 9.5.", "A finer k-mesh moved a soft mode's force constant by up to 0.1 eV/Å² in rutile, anatase and SrTiO₃, which is about 3% of a permittivity of 100, and 30% of one of 1,000. Equivalent axes can differ by as much. Four cases were repeated whole on finer meshes, which moved their gaps by under 1%.", "In the first 63 repeats in Quantum ESPRESSO, with other potentials, PBEsol's 1/ε differed by a median 3%. Soft crystals differed more: KTaO₃'s permittivity was about 330 here and 2,500 there, and BaO's 109 and 75.", "A doped cell is one arrangement, and not an average over them. So the arrangement, and the cell's shape, can decide the sign of a change, and of a trend with the share.", "The learned potential slightly favours polar forms. Of the first 135 cells that were searched again from another seed, two ended lower, by 1 and 4 meV per formula unit. "], "static_permittivity_along_a_b_c": {"r²SCAN+rVV10": [10.7, 10.7, 9.11], "PBEsol": [11.7, 11.7, 9.68], "LDA": [10.7, 10.7, 9.12]}, "mean_static_permittivity": {"r²SCAN+rVV10": 10.2, "PBEsol": 11.0, "LDA": 10.2}, "optical_permittivity_along_a_b_c": {"PBEsol on the r²SCAN+rVV10 structure": [3.22, 3.22, 3.19], "PBEsol": [3.24, 3.24, 3.21], "LDA": [3.18, 3.18, 3.15]}, "along b (the most polarisable axis in PBEsol)": {"static_permittivity's_numerical_range": {"r²SCAN+rVV10": [10.6, 10.8], "PBEsol": [11.6, 11.8], "LDA": [10.6, 10.8]}, "permittivity_between_fields_of_±1_MV_per_cm": {"r²SCAN+rVV10": 10.7, "PBEsol": 11.6, "LDA": 10.7}, "polarisation_gained_in_each_field_uC_per_cm2": {"r²SCAN+rVV10": [0.86, 0.86], "PBEsol": [0.94, 0.94], "LDA": [0.86, 0.86]}, "energy_stored_in_each_field_J_per_cm3": {"r²SCAN+rVV10": [0.43, 0.43], "PBEsol": [0.47, 0.47], "LDA": [0.43, 0.43]}}, "soft_mode_along_a_b_c_per_cm": {"r²SCAN+rVV10": [354, 354, 359], "PBEsol": [228, 228, 342], "LDA": [351, 351, 422]}, "its_share_of_the_ions'_permittivity": {"r²SCAN+rVV10": [0.27, 0.27, 0.1], "PBEsol": [0.11, 0.11, 0.11], "LDA": [0.23, 0.23, 0.44]}, "the_cell's_lowest_and_highest_optical_vibration_per_cm": {"PBEsol": [188, 623]}, "gap_eV": {"r²SCAN+rVV10": 5.01, "PBEsol": 4.08, "LDA": 4.39, "HSE06": 6.09, "dielectric-dependent hybrid": 7.47}, "dielectric-dependent_hybrid's_share_of_exact_exchange": 0.311, "space_group": {"r²SCAN+rVV10": "I4/mmm", "PBEsol": "I4/mmm", "LDA": "I4/mmm"}, "a_b_c_A": {"r²SCAN+rVV10": [4.18, 4.18, 4.188], "PBEsol": [4.205, 4.205, 4.21], "LDA": [4.156, 4.156, 4.164]}, "angles_deg": {"r²SCAN+rVV10": [90.0, 90.0, 90.0], "PBEsol": [90.0, 90.0, 90.0], "LDA": [90.0, 90.0, 90.0]}, "volume_per_formula_unit_A3": {"r²SCAN+rVV10": 18.29, "PBEsol": 18.61, "LDA": 17.98}, "mean_polar_shift_of_Mg_along_a_b_c_A": {"r²SCAN+rVV10": [0.0, 0.0, 0.0], "PBEsol": [0.0, 0.0, 0.0], "LDA": [0.0, 0.0, 0.0]}, "what_explains_them_in_r²SCAN+rVV10": {"by_element": {"Mg": {"mean_bond_A": 2.087, "shortest_bond_A": 1.964, "coordination": 5.9, "largest_shift_A": 0.09, "mean_PBEsol_born_charge_along_a_b_c_e": [1.97, 1.97, 1.98]}, "Ge": {"mean_bond_A": 1.919, "shortest_bond_A": 1.859, "coordination": 5.9, "largest_shift_A": 0.0, "mean_PBEsol_born_charge_along_a_b_c_e": [3.81, 3.81, 3.2]}, "O": {"largest_shift_A": 0.23, "mean_PBEsol_born_charge_along_a_b_c_e": [-1.96, -1.96, -1.93]}}, "framework's_bonds": {"ideal": 90, "lost": 0, "new": 0}, "valence_edge": {"over_the_mean_potential_at_the_oxygen_cores_eV": 121.49, "elements'_shares": {"O": 0.97}}, "conduction_edge": {"over_the_mean_potential_at_the_oxygen_cores_eV": 126.5, "elements'_shares": {"O": 0.49, "Ge": 0.29, "Mg": 0.22}}}, "changes": {"from": "rock-salt MgO, stress-free", "1000 over the mean static permittivity": {"r²SCAN+rVV10": -7.5, "PBEsol": -8.2, "LDA": -8.2, "methods_agree_on_the_sign": "yes"}, "the permittivity between fields of ±1 MV/cm along the most polarisable axis": {"r²SCAN+rVV10": 1.23, "PBEsol": 1.5, "LDA": 1.3, "methods_agree_on_the_sign": "yes"}, "the gap, in eV": {"r²SCAN+rVV10": -0.74, "PBEsol": -0.57, "LDA": -0.65, "HSE06": -0.57, "dielectric-dependent hybrid": -0.64, "methods_agree_on_the_sign": "yes"}}, "r²SCAN+rVV10_structure": {"cell_A": [[4.18, 4.18, 4.188], [4.18, 4.18, -4.188], [-4.18, 4.18, -4.188]], "fractional_positions": {"Mg": "0.2424 0.0089 0.7487; 0.9936 0.2576 0.2513; 0.0000 0.0000 0.0000; 0.2422 0.2578 0.9843; 0.0064 0.7424 0.7487; 0.4911 0.2576 0.7487; 0.2424 0.5064 0.2513; 0.2422 0.7422 0.5000; 0.7576 0.9911 0.2513; 0.7578 0.2578 0.5000; 0.7576 0.4936 0.7487; 0.5089 0.7424 0.2513; 0.5000 0.5000 0.0000; 0.7578 0.7422 0.0157", "Ge": "0.5000 0.0000 0.5000", "O": "0.0000 0.0000 0.5000; 0.0000 0.2350 0.7650; 0.0000 0.5000 0.0000; 0.5000 0.0000 0.0000; 0.2657 0.0000 0.2657; 0.5000 0.5000 0.5000; 0.0000 0.7650 0.2350; 0.2650 0.5000 0.7650; 0.2781 0.2219 0.5000; 0.5000 0.2343 0.2657; 0.7343 0.0000 0.7343; 0.5000 0.7657 0.7343; 0.2500 0.7500 0.0000; 0.7350 0.5000 0.2350; 0.7500 0.2500 0.0000; 0.7219 0.7781 0.5000"}}, "run_times": ["a search with the learned potential PET-MAD (31 atoms): 68 s on 16 vCPUs (AMD EPYC).", "PBEsol relaxation in VASP, 2 runs (31 atoms): 85 to 146 s each on 32 vCPUs (AMD EPYC).", "PBEsol forces on displaced atoms in VASP, 2 runs (31 atoms): 343 to 386 s each on 32 vCPUs (AMD EPYC, Intel Xeon).", "r²SCAN+rVV10 relaxation in VASP (31 atoms): 906 s on 32 vCPUs (AMD EPYC).", "PBEsol permittivity and Born charges by perturbation theory in VASP, 2 runs (31 atoms): 494 to 507 s each on 32 vCPUs (AMD EPYC, Intel Xeon).", "r²SCAN+rVV10 forces on displaced atoms in VASP, 4 runs (31 atoms): 410 to 747 s each on 32 vCPUs (AMD EPYC, Intel Xeon).", "r²SCAN+rVV10 forces on a crystal that slides across the grid in VASP (31 atoms): 364 s on 16 vCPUs (AMD EPYC).", "r²SCAN+rVV10 relaxation under constant forces in VASP (31 atoms): 483 s on 32 vCPUs (AMD EPYC).", "r²SCAN+rVV10 levels on a fine mesh in VASP (31 atoms): 179 s on 32 vCPUs (AMD EPYC).", "PBEsol relaxation under constant forces in VASP (31 atoms): 89 s on 32 vCPUs (AMD EPYC).", "PBEsol levels on a fine mesh in VASP, 2 runs (31 atoms): 113 to 133 s each on 32 vCPUs (AMD EPYC).", "LDA relaxation in VASP (31 atoms): 79 s on 32 vCPUs (Intel Xeon).", "LDA forces on displaced atoms in VASP, 3 runs (31 atoms): 68 to 197 s each on 32 vCPUs (AMD EPYC, Intel Xeon).", "LDA permittivity and Born charges by perturbation theory in VASP (31 atoms): 544 s on 32 vCPUs (AMD EPYC).", "LDA relaxation under constant forces in VASP (31 atoms): 95 s on 32 vCPUs (AMD EPYC).", "LDA levels on a fine mesh in VASP (31 atoms): 108 s on 32 vCPUs (AMD EPYC).", "HSE06 single point in VASP (31 atoms): 479 s on 32 vCPUs (AMD EPYC).", "dielectric-dependent hybrid single point in VASP (31 atoms): 523 s on 32 vCPUs (AMD EPYC)."]}